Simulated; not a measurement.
{"formula": "LiH", "space_group": "Fm-3m", "property": "the optical frequencies, with the atoms that move in each", "method": {"name": "lattice dynamics at Γ, starting from the crystal as relaxed in r²SCAN0", "program": "our DFT code", "run_in": "r²SCAN0", "as_run": ["Our DFT code calculated the vibrations at Γ by perturbation theory in r²SCAN0, for the relaxed crystal."], "in_general": "The harmonic frequencies at the zone centre of the primitive cell are calculated in the ground state's own method and magnetic order, for a metal or an insulator. They leave out the longitudinal shift, anharmonicity and the rest of the zone, so they can't show that a crystal is stable. Against 15 or more crystals' measurements, r²SCAN's and HSE06's highest frequency was typically 2 or 3% off, more if soft. Our DFT code gives the force constants, or VASP the forces on displaced atoms, from which our own scripts take them. The scripts impose the crystal's symmetry and the acoustic sum rule, and find the modes."}, "notes": ["Our DFT code calculated the vibrations at Γ by perturbation theory in r²SCAN0, for the relaxed crystal."], "values": {"lowest_optical_vibration_at_Γ_in_cm⁻¹": 614, "highest_vibration_at_Γ_without_the_longitudinal_shift_in_cm⁻¹": 614}, "structure": {"cell": {"a": 3.993}, "sites": [["Li", "4a", 0, 0, 0], ["H", "4b", 0.5, 0.5, 0.5]], "relaxed_in": "r²SCAN0", "starting_structure": "a measured one, of the deuterated compound, from the Crystallography Open Database"}, "notes_on_the_results": {"notes": ["Optical vibrations at Γ in cm⁻¹: 614 (×3). Its kinetic energy is 87% H and 13% Li. In a polar crystal these are the transverse frequencies.", "Each element's frequency in cm⁻¹, if one of its atoms moved in every primitive cell, all in step, with the other atoms held, as a root mean square over sites and directions: Li 219 and H 574. That leaves out the forces between an atom and its own copies, the nearest 2.8 Å away, so an atom that moved alone could be far faster. The root mean square of all the frequencies at Γ, with the three acoustic ones as zero, is 434 cm⁻¹."]}, "run_times": {"this_calculation": ["Our DFT code, r²SCAN0 DFPT Γ-point phonons with their ground state (2 atoms, 8×8×8 k-mesh): 21 s on 16 vCPUs (Intel Xeon)."]}}